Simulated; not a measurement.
{"formula": "AgAlO2", "space_group": "Pna2_1", "property": "point defect", "of": {"defect": "interstitial Al"}, "method": {"name": "HSE06 supercell at one k-point, with the atoms held where r²SCAN left them after a search in PBEsol, and corrected for its size", "program": "VASP 6.6.1, with our DFT code for the band gap and the permittivities, and pydefect 0.10.1 for the correction", "known_error": "This sort of defect wasn't checked systematically, but donors' levels deeper than 0.1 eV were 0.3 eV from measured ones on average, and anion vacancies' 0.5 eV."}, "notes": ["Charges from +3 to +1 were calculated, in a supercell of 64 atoms whose images lie 10.3 Å apart. There, at one mean-value k-point, away from Γ, VASP relaxed six defect structures with PBEsol, and then, with r²SCAN, the best at each charge that the defect held. A relaxation stops, often at its first step in the second functional, once it is predicted to gain under 4 meV more in the first or 8 meV in the second, and that gain is counted. One that runs out of steps may have up to 50 meV left. The size correction (after Kumagai and Oba) uses a static permittivity of 7.6 to 9.8 by axis.", "Each charge's spin was chosen in PBEsol, at a k-point that splits degenerate levels, so a higher one may be the true one. Only its likeliest places were calculated, so a lower one may have been missed. Only the nearest neighbours are listed, so longer bonds may be left out.", "The remaining notes are on the crystal's structure and ground state.", "A real form can lie above another if it is made at high pressure or temperature. DFT can also misrank two forms, as r²SCAN puts rutile above anatase, and hcp Co above bcc.", "r²SCAN puts Cu's and Ag's filled d levels too high, so such a compound's gap is typically 0.8 to 1.5 eV too narrow, and can close."], "caution": "Some of these results are doubtful; see the notes after them.", "structure": {"cell": {"a": 5.395, "b": 6.97, "c": 5.417}, "sites": [["Ag", "4a", 0.053, 0.135, 0], ["Al", "4a", 0.0643, 0.6245, -0.0002], ["O", "4a", 0.0313, 0.5682, 0.3145], ["O", "4a", 0.1217, 0.1735, 0.4355]], "relaxed_in": "r²SCAN", "starting_structure": "a measured one from the Crystallography Open Database"}, "values": {"host_band_gap_eV": 2.39, "stable_charges": null, "transition_levels": [{"charges": "+3/+2", "above_valence_band_eV": null, "below_conduction_band_eV": null}, {"charges": "+2/+1", "above_valence_band_eV": null, "below_conduction_band_eV": null}, {"charges": "+1/0", "above_valence_band_eV": null, "below_conduction_band_eV": null}]}, "ground_state": {"method": "r²SCAN", "program": "our DFT code", "energy_above_hull_meV_per_atom": 83, "magnetic_order": "none"}, "notes_on_the_results": {"notes": ["VASP then ran HSE06 on two of the defect's structures and on the perfect cell, with the atoms held. Those are the states that were stable in r²SCAN or might become so, and the hybrid hasn't tested any other charge. The valence-band top is the perfect cell's highest level, moved by r²SCAN's step from its k-point to the true top, and the gap of 2.4 eV is HSE06's by our DFT code.", "A carrier is widely spread in the hybrid. In so small a cell its exchange with itself and the size correction then make its level too deep, so that isn't settled.", "As the Fermi level rises through the gap, the defect's charge seems to go from +3 to +2, then +1, then 0. (+3/+2) isn't settled, and came out 1.57 eV above the valence-band top and 0.82 eV below the conduction-band bottom. (+2/+1) isn't settled: at a charge of +1, a further electron may well be held like the one before it, but this method can't show by how much. (+1/0) isn't settled: at a charge of +1, a further electron may well be held like the one before it, but this method can't show by how much. It isn't known whether the defect can turn negative.", "Counting from the valence-band top, the study from r²SCAN's energies, in the same gap, has (+3/+2) not settled; (+2/+1) not settled; (+1/0) not settled. Not all of that study's levels are settled.", "At a charge of +3, it has 4 O at 1.81 to 1.87 Å, and one Ag atom has moved 0.8 Å away from it. At a charge of +2, with one unpaired electron, it has 4 O at 1.85 to 1.89 Å, and 2 Ag atoms have moved 0.6 to 0.7 Å away from it.", "At a charge of +2, HSE06 leaves a force of 0.9 eV/Å, net of any in the perfect cell, on an atom, so that state might gain up to some tenths of an eV by relaxing. At a charge of +2 a carrier has a wide orbital, which in so small a cell gains up to 0.16 eV too much by exchange with itself, so it may be bound that much less.", "The remaining notes are on the crystal's structure and ground state.", "The crystal lies 83 meV per atom above another structure of this formula, a measured one (COD 1509232) in space group P6_3/mmc."]}, "run_times": {"this_property": ["Our DFT code, r²SCAN single point (16 atoms, 54 k-points): 9 s on 4 vCPUs (AMD EPYC).", "Our DFT code, HSE06 single point (16 atoms, 90 k-points): 58 s on 16 vCPUs (AMD EPYC).", "Our DFT code, r²SCAN single point with band energies (16 atoms, 108 k-points, bands at 4 k-points): 19 s on 4 vCPUs (AMD EPYC).", "Our DFT code, r²SCAN DFPT Γ-point phonons, permittivity and Born charges with their ground state (16 atoms, 96 k-points, further k-points of its own for the field's response): 84 s on 16 vCPUs (AMD EPYC).", "pydefect, finite-size charge corrections, 9 runs: 2 to 3 s each on 4 vCPUs (AMD EPYC), summing to 22 s.", "Its runs, timed or not, include those on the perfect crystal, and the semilocal search for the defect's structures."]}}